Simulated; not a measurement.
{"formula": "Cs3Cr2Cl9", "space_group": "P6_3/mmc", "property": "Bader charges", "method": {"name": "r²SCAN+U+rVV10 (U = 1 eV on Cr), with Bader's analysis of the density", "program": "our DFT code", "known_error": "In our tests on over 100 crystals, our DFT code's and VASP's mean charges of an element differed by 0.01 e in the median, and by about 0.3 e at most, in perchlorates, where our DFT code's match a calculation with all the electrons."}, "notes": ["A Bader charge is not an oxidation state: in a salt it's usually smaller, and in an alloy it also counts how the atoms share the space.", "Our own script averages the atoms' charges, and gives any maximum of the density on a bond between two like atoms of a non-metal or metalloid to those atoms.", "The remaining notes are on the crystal's structure and ground state.", "In our tests on five chlorides and bromides, the gap in r²SCAN with a U was up to 1.5 eV too narrow.", "r²SCAN+U+rVV10 can choose the wrong magnetic order, or give one to a crystal that really has none."], "values": {"mean_charges_e": {"Cs": 0.88, "Cr": 1.64, "Cl": -0.66}, "mean_basin_volumes_Å3": {"Cs": 35.5, "Cr": 9.1, "Cl": 29.6}}, "structure": {"cell": {"a": 7.155, "c": 17.73}, "sites": [["Cs", "2b", 0, 0, 0.25], ["Cs", "4f", "1/3", "2/3", 0.0771], ["Cr", "4f", "1/3", "2/3", 0.661], ["Cl", "6h", 0.5159, 0.0318, 0.25], ["Cl", "12k", 0.1776, 0.3552, 0.5914]], "relaxed_in": "r²SCAN+U+rVV10 (U = 1 eV on Cr)", "starting_structure": "a measured one from the Crystallography Open Database"}, "ground_state": {"method": "r²SCAN+U+rVV10", "program": "our DFT code", "energy_above_hull_meV_per_atom": 0, "magnetic_order": "antiferromagnetic"}, "run_times": {"this_property": ["Our DFT code, r²SCAN+U+rVV10 single point with Bader charges (56 atoms, 54 k-points, spin-polarised): 3.9 min on 16 vCPUs (AMD EPYC)."]}}